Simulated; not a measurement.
{"formula": "Ba2Ag3InSb4", "space_group": "P-4m2", "property": "Mössbauer parameters", "of": {"nucleus": "121Sb"}, "method": {"name": "r²SCAN+rVV10", "program": "dft", "known_error": "In our tests its isomer shifts missed 16 measured ones by 0.5 mm/s on average, and its quadrupole couplings missed 83 measured ones of various elements, three of them Sb's, by 10% in the median."}, "notes": ["The parameters are for atoms at rest. Velocities are for the γ ray of 37.13 keV. The coupling is eQVzz, for the ground level's tabulated quadrupole moment Q of −543 mb (Stone, IAEA, INDC(NDS)-0833, 2021). A site's number counts its element's sites in the structure's order.", "The isomer shift is against InSb, from the density at the nucleus by a straight line that is fitted to the measured shifts of 16 sites. In our tests that line put InSb itself at +0.47 mm/s, and not at zero. How well it ranks similar crystals hasn't been tested.", "Spin–orbit coupling is left out, which can move the gradients at and beside In and Sb. In our tests it moved some heavy elements' by next to nothing, and Bi's in Bi₂Se₃ by over half."], "values": {"sites": {"Sb1": {"isomer_shift_mm_per_s": -1.37, "quadrupole_coupling_mm_per_s": 13.22, "Vzz_1e21_V_per_m2": -30.1, "asymmetry": 0, "Vzz_axis": "along c"}, "Sb2": {"isomer_shift_mm_per_s": -1.33, "quadrupole_coupling_mm_per_s": 13.53, "Vzz_1e21_V_per_m2": -30.9, "asymmetry": 0, "Vzz_axis": "along c"}, "Sb3": {"isomer_shift_mm_per_s": 0.56, "quadrupole_coupling_mm_per_s": -6.61, "Vzz_1e21_V_per_m2": 15.1, "asymmetry": 0.46, "Vzz_axis": "at right angles to c"}}, "mean_isomer_shift_mm_per_s": -0.4}, "structure": {"cell": {"a": 4.99, "c": 11.286}, "sites": [["Ba", "2g", 0, 0.5, 0.2589], ["Ag", "1a", 0, 0, 0], ["Ag", "2g", 0, 0.5, 0.6218], ["In", "1b", 0.5, 0.5, 0], ["Sb", "1c", 0.5, 0.5, 0.5], ["Sb", "1d", 0, 0, 0.5], ["Sb", "2g", 0, 0.5, 0.8645]], "relaxed_in": "r²SCAN+rVV10", "starting_structure": "a calculated one from the Alexandria database"}, "ground_state": {"method": "r²SCAN+rVV10", "program": "dft", "energy_above_hull_meV_per_atom": 44, "magnetic_order": "none"}, "notes_on_the_results": {"notes": ["By Löwdin's projections, Sb1's valence shell holds 1.72 s and 3.65 p electrons, of which the p orbital along the axis of Vzz holds 1.42 electrons, and the two across it 1.12 each on average; Sb2's valence shell holds 1.72 s and 3.66 p electrons, of which the p orbital along the axis of Vzz holds 1.42 electrons, and the two across it 1.12 each on average; Sb3's valence shell holds 1.56 s and 3.82 p electrons, of which the p orbital along the axis of Vzz holds 1.10 electrons, and the two across it 1.36 each on average. These counts move charge from anions to cations, so they compare only between sites with like neighbours, and to about 0.03 electron. In our tests such counts followed large changes of a gradient, but not always those of about 10%. In a few test crystals an s electron was worth about −19 mm/s of shift, and a p electron +1."]}, "run_times": {"this_property": ["r²SCAN+rVV10 single point with electric field gradients, 2 runs (10 atoms): 22 s (648 k-points) and 26 s (1,440 k-points) on 16 vCPUs (AMD EPYC).", "r²SCAN+rVV10 single point (10 atoms, 294 k-points): 52 s on 4 vCPUs (AMD EPYC).", "Together these used 16 vCPU-minutes."]}}